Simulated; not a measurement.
{"material": "amorphous Ag₂₀Ge₁₂Si₁₁S₅₇", "nominal_atomic_percent": {"Ag": 20.0, "Ge": 12.0, "S": 57.0, "Si": 11.0}, "how_its_cells_were_made": "The learned potential PET-MAD-S 1.6 cooled 6 melts of about 100 atoms (starting temperature 1500 to 1800 K) at 17 to 20 K/ps, under 1 GPa and with its pressure corrected to DFT's, to 45% of their starting temperature, and then to 300 K in a few ps. VASP, in r²SCAN+rVV10 without spin, then relaxed each glass's atoms and volume at 0 K. The melts were cooled under a load, which was chosen to bring six trial glasses near their measured densities. So fast a quench leaves more disorder than a real glass has, and the composition may really crystallise or unmix.", "cells": 6, "density": {"method": "The volume that VASP's r²SCAN+rVV10 gave after the learned potential's quench.", "known_error": "It was about 4% under the measured density in 32 chalcogenide glasses and films.", "g_per_cm3": 3.87}, "thermal_conductivity": {"method": "Calculated by the harmonic theory of Allen and Feldman, in r²SCAN+rVV10 without spin, by our plane-wave PAW DFT code. That relaxed each cell's atoms again at its volume, to 0.003 eV/Å, and found its force constants by perturbation theory, at 420 eV and Γ. They were interpolated to 4×4×4 wavevectors, with the long-ranged forces of the Born charges. Those forces are left out in cells 1, 2, 4 and 6, where the filled and empty levels at that k-point, which may be a defect's, lie within 0.5 eV, and the levels there are smeared by 0.05 eV. A mode's diffusivity sums its couplings to the others by the heat flux, and we gave that sum's delta function a Gaussian's standard deviation of 0.6 to 0.61 meV, which is four spacings of the lower half of the modes. The modes have Bose–Einstein statistics, and the structure is frozen at every temperature. Anharmonicity, the long free paths of sound waves, any electrons' heat and a film's interfaces are left out.", "known_error": "It usually reads low, and it failed its check on changes. For about 35 chalcogenide glasses and films at room temperature, it gave a median of about 0.75 of the measured value, and 0.6 to 1.15 for eight in ten. Most bulk selenides read about 0.7, as did Ge₂Sb₂Te₅, the best-measured film, while one laboratory's films and two Te-rich glasses mostly read high. It followed the changes among bulk Ge–Ga–Se glasses, but among like tellurides it did worse than assuming none. Other temperatures are unchecked, and many such glasses soften or crystallise below 600 K.", "numerical_tests": "In tests on about ten chalcogenide cells, another k-point moved the value at 300 K by up to 4%, and the recommended 500 eV by about 1% at most. Leaving out the Born charges' forces lowered it by 2 to 6%. VASP's force constants, with our own sum, gave 7% more in one cell. Twice the atoms moved GeSe₂'s by −1 ± 3%.", "cautions": ["Some of these results are doubtful; see the notes after them."], "at_300_k_w_per_m_k": 0.225, "its_standard_error_over_the_cells": 0.007, "by_cell_at_300_k_w_per_m_k": {"1": 0.195, "2": 0.222, "3": 0.24, "4": 0.24, "5": 0.225, "6": 0.228}, "thermal_diffusivity_at_300_k_mm2_per_s": 0.136, "by_temperature_w_per_m_k": {"100 K": 0.182, "150 K": 0.204, "200 K": 0.215, "250 K": 0.221, "300 K": 0.225, "400 K": 0.229, "500 K": 0.231, "600 K": 0.232}, "notes_on_the_results": {"cautions": ["In cell 4, some interpolated modes away from Γ are imaginary, and are left out."]}}, "minimum_thermal_conductivity": {"method": "Cahill and Pohl's formula, for comparison, with the speeds of sound from Voigt's averages of VASP's r²SCAN+rVV10 elastic constants. For those a learned potential proposed how the ions follow a strain.", "known_error": "It reads high. For about 35 chalcogenides, the value at 300 K was a median 1.3 times the measured one, and 1.1 to 2.1 for eight in ten. Such cells' Young's moduli average about 14% under the measured ones, so the speeds are probably a little low.", "longitudinal_and_transverse_speeds_km_per_s": [3.47, 1.74], "at_300_k_w_per_m_k": 0.47, "at_high_temperature_w_per_m_k": 0.49}, "thermodynamics": {"method": "Our harmonic sums over the same r²SCAN+rVV10 modes of our DFT code, at constant volume.", "known_error": "They weren't checked against measurements. They leave out anharmonicity, expansion, the glass transition and the configurational entropy.", "heat_capacity_j_per_g_k": {"100 K": 0.262, "150 K": 0.334, "200 K": 0.38, "250 K": 0.409, "300 K": 0.427, "400 K": 0.449, "500 K": 0.461, "600 K": 0.467}, "vibrational_entropy_at_300_k_j_per_k_and_mole_of_atoms": 33.3, "zero_point_energy_mev_per_atom": 40.7}, "vibrations": {"method": "Our sums over the same harmonic r²SCAN+rVV10 modes and Allen–Feldman diffusivities of our DFT code, with the cells pooled. A participation ratio is 1 where all atoms share a mode's energy equally.", "known_error": "They weren't checked against measurements. In four cells of various glasses, VASP's wavenumbers agreed within about 5 cm⁻¹ (root mean square). So small a cell describes the lowest band poorly, and overstates a localised mode's participation ratio.", "columns": ["per cent of the modes", "their mean diffusivity in mm²/s", "per cent of the conductivity at 300 K", "their mean participation ratio at Γ", "per cent of the infrared intensity at Γ, by the Born charges of cells 3 and 5"], "by_wavenumber_per_cm": {"0 to 50": [12.6, 0.242, 25.3, 0.15, 0.8], "50 to 100": [16.3, 0.235, 31.6, 0.32, 2.1], "100 to 150": [13.4, 0.18, 19.6, 0.37, 3.3], "150 to 200": [11.6, 0.12, 10.9, 0.31, 4.1], "200 to 250": [9.9, 0.074, 5.6, 0.2, 6.3], "250 to 300": [7.2, 0.049, 2.6, 0.12, 7.1], "300 to 350": [5.5, 0.023, 0.9, 0.08, 6.0], "350 to 400": [7.8, 0.032, 1.6, 0.13, 12.7], "400 to 450": [4.7, 0.019, 0.5, 0.08, 8.5], "450 to 500": [3.7, 0.028, 0.6, 0.06, 18.4], "500 to 550": [3.9, 0.024, 0.5, 0.07, 13.5], "550 to 600": [2.7, 0.03, 0.4, 0.06, 15.6], "600 to 650": [0.4, 0.01, 0.0, 0.03, 1.7]}}, "run_times": ["r²SCAN+rVV10 relaxation, perturbation theory and Allen–Feldman sums in our DFT code, 4 runs (100 atoms): 626 to 707 s each on 16 vCPUs (AMD EPYC).", "r²SCAN+rVV10 relaxation, perturbation theory with a field and Allen–Feldman sums in our DFT code, 2 runs (100 atoms): 757 to 901 s each on 16 vCPUs (AMD EPYC, Intel Xeon)."]}